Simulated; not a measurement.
{"title": "Selective deposition: binding and first reactions of Ru(EtCp)(dmpd) [(2,4-dimethylpentadienyl)(ethylcyclopentadienyl)ruthenium] on amorphous Al₂O₃ with 7.2 OH per nm²", "notation": "A star marks what is bound to the surface. EtCp is ethylcyclopentadienyl and dmpd is 2,4-dimethylpentadienyl.", "series": [{"series": "Selective deposition: Ru(EtCp)(dmpd) [(2,4-dimethylpentadienyl)(ethylcyclopentadienyl)ruthenium] on each surface", "what_changes": "the surface"}, {"series": "Selective deposition: each precursor on amorphous Al₂O₃ with 7.2 OH per nm²", "what_changes": "the precursor"}], "method": {"slab": "The slab was cut from a glass that the learned potential PET-MAD-S 1.6 quenched from the melt, and that r²SCAN+rVV10 relaxed to zero stress. Its lower part is held, and carries three split water molecules. That potential placed the water, and annealed the slab, and r²SCAN+rVV10 then chose among several forms. For this record DFT relaxed all but the 52 held atoms of the slab's 111 (Al₃₆H₁₄O₆₁), in a periodic cell of 10.36 by 10.70 Å at 90° (1.11 nm²) that is 32.5 Å high.", "dft": "Plane-wave PAW DFT, with a cutoff of 540 eV (around which the plane waves fade out), the Γ point alone, Gaussian smearing of 0.01 eV and a dipole correction. Each gas is one molecule in a box, at the same cutoff. Structures were converged on r²SCAN+rVV10's own forces, to 0.03 eV/Å unless a doubt says otherwise, by our optimiser, in which a learned potential only chooses the next point. Each energy is then a single point with a search for lower electronic states, magnetic ones included. The values in HSE06-D3(BJ), optB88-vdW, rev-vdW-DF2 and ωB97M-V are such single points on r²SCAN+rVV10's structures, and not those methods' own minima or saddles.", "search_for_poses": "Poses of the whole molecule were proposed by the learned potential PET-MAD-S 1.6.0 and another learned potential, from 240 starts and by brief heating. DFT relaxed 7 of the lowest. The bound state is the lowest that stayed whole, of those and of the reactions' own starts, and a lower one may exist.", "search_for_reactions": "The sorts of reaction were chosen by rule, from the molecule's groups and the face's sites. Each was searched with the potential PET-MAD (PET-MAD-S 1.6, learned from r²SCAN without spin), with D3(BJ) added, from many docked starts at a few sites of each kind and from the lowest poses, by climbing from half-made bonds and by driving them. A second search with a learned potential proposed further paths. DFT followed the likeliest paths of the likeliest sorts, going by their tops and by how firmly their products are held. A product is its own path's, and a lower one may lie at another site. A saddle has a negative curvature in DFT, and was followed down on both sides. No barrier was searched for between the gas, the bound state and a path's own start. A lower path, or another reaction altogether, may exist.", "warnings": "The optimiser's points go through the program's interface for dynamics, which can warn of a trajectory's energy whenever the search jumps to an unrelated structure. A real change of electronic state at a given structure shows against its single point, and is then listed as a doubt.", "states": "All of these are r²SCAN+rVV10's, unless a key names another method. An atom's number is its place in the cell, and a bonded neighbour is any atom within about 1.3 times the sum of the covalent radii, which at a saddle can be a mere contact. Energies count from the surface before the step, with any arriving gas far away. An imaginary wavenumber is from DFT's curvature along a direction that the optimiser's model gave, so its size is a lower limit. A slab's gap and edges are those of the whole thin slab at its k-points, surface states and underside included, so they aren't the material's own. Where a molecule has no bound empty level, its LUMO is a state of its box. The dipole is the whole cell's, and is positive where its positive end is on top. Lists of vibrations hold the other atoms still, and so can give a smaller imaginary one. Positions are those of the molecule and the atoms that hold it, with the vacuum along +z."}, "known_errors": ["This method's transition states missed our check against measurements: r²SCAN+rVV10 put 18 of 19, mostly of small molecules on silicon and metals, lower against the gas than experiments do, and was off by 0.38 eV on average (76% of their mean size, or 3.7 decades in a rate at 250 °C), and rev-vdW-DF2 by 0.30 eV (59%). A second check judged r²SCAN+rVV10's mean errors by pass marks that we fixed beforehand. Its measurements are mostly of small molecules, and its desorptions mostly of weakly bound ones, near 200 K. The 55 free-energy barriers to desorption from metals were 22% off, mostly too high, which passes, but is no better than guessing one value for all (rev-vdW-DF2 was 30% off, mostly too low, and misses). Without Au and Ag r²SCAN+rVV10's error is 32%, which would miss. The 31 on bare oxides and graphite were 18% off, which passes (rev-vdW-DF2 was 29% off, and misses). The 20 prefactors of desorption were 1.5 decades off, mostly too high, which only just passes, but is no better than guessing one value for all. The 16 free-energy barriers to a first reaction on metals were 26% off, mostly too low, which misses (rev-vdW-DF2 was 26% off, mostly too low, and misses). The 14 free-energy barriers to a layer's decomposition on metals were 51% off, mostly too high, which misses, and is no better than guessing one value for all (rev-vdW-DF2 was 50% off, and misses). The worst was four times too high, in a perfect layer that left its fragments no free site, and 3 more layers gave no value. The 10 chances that a precursor reacts at a collision were 4.2 decades off, too high in 8, which misses, and is no better than guessing one value for all (rev-vdW-DF2 was 4.0 decades off, too high in 8, and misses). About half of those references are our estimates from the dose that saturates a face, whereas the calculation is for its best site. The 12 chances that H₂ or CH₄ reacts at a collision with a metal were 1.6 decades off, too high in 12, which passes (rev-vdW-DF2 was 1.0 decades off, too high in 10, and passes). The 43 full layers' densities were 27% off, which misses. On metals the outcome was right for 42 of 43 molecules that react on heating, and 18 of 27 that leave whole, which misses. Another 5 of its slowest cases hadn't ended. No rate was checked for a precursor of Mo, Ru or Hf, on a native oxide, or for any precursor on a layer.", "In r²SCAN+rVV10, 39 bound states moved by 0.02 eV on average (1% of the binding), and by 0.2 eV at most. The tops of 34 fastest reactions moved by 0.11 eV (11% of the barrier): four were lower by 0.1 to 0.5 eV, and three were higher, the worst by 0.8 and 1.2 eV. Once a slower reaction's top fell by 0.5 eV, which made it the fastest. Both searches share their potentials and their rules for sites, so they can miss the same path.", "Outside the rates, energies are electronic ones, extrapolated to no smearing, with no zero-point, thermal or entropy terms and no spin–orbit coupling. They hold for this slab and coverage, and the slab's size wasn't varied for this case.", "The face is one ideal slab, without steps, defects or impurities other than any that its description names, and it carries one such molecule in each cell.", "These are calculated steps on ideal slabs, and no forecast of whether or where a film grows, even where the methods agree. A rule that we built on such steps called 22 of 50 published cases of selective deposition rightly (44%), where always saying “no selectivity” gets 25.", "The Al₂O₃ slab isn't in its lowest form. The values here count from the slab as it was prepared, unless they say otherwise."], "doubts": ["This is one patch of 1.1 nm² of one glass, whose sites differ from each other and from other patches'."], "binding": {"value": {"quantity": "adsorption energy, which is negative where it binds. With its sign turned it's the barrier to desorption, if none lies in the way of adsorption", "eV": {"r²SCAN+rVV10": -1.25, "HSE06-D3(BJ)": -1.37, "optB88-vdW": -1.43, "rev-vdW-DF2": -1.09, "ωB97M-V": -1.34}, "agreement": "The slab's 5 methods with dispersion agree on the sign, and span 0.34 eV, or 27% of r²SCAN+rVV10's value."}, "relaxed_poses_above_the_lowest_in_r²SCAN+rVV10_eV": "0.00, 0.01, 0.08, 0.08, 0.11, 0.50, 1.50. These are the relaxations' own energies, before any search for a lower magnetic state.", "shortest_distances_Å": {"its Ru to the face's H": 2.5}, "states": {"the surface alone": {"bonded_neighbours_Å": {"H101": "O100 0.96"}, "bader_charges_e": {"H101": 0.61}, "gap_eV": {"r²SCAN+rVV10": 4.59, "HSE06-D3(BJ)": 5.68}, "band_edges_from_the_vacuum_eV": {"r²SCAN+rVV10": {"highest_filled": -6.72, "lowest_empty": -2.14}, "HSE06-D3(BJ)": {"highest_filled": -7.6, "lowest_empty": -1.92}}, "dipole_e_Å": -0.24}, "the free molecule": {"bonded_neighbours_Å": {"Ru112": "10 C at 2.15 to 2.25", "C135": "H145 1.08, H146 1.09, C133 1.43, Ru112 2.16"}, "bader_charges_e": {"Ru112": 0.73, "C135": -0.12}, "homo_lumo_gap_eV": {"r²SCAN+rVV10": 3.93, "HSE06-D3(BJ)": 4.75}}, "the bound molecule": {"bonded_neighbours_Å": {"H101": "O100 0.98", "Ru112": "10 C at 2.15 to 2.23", "C135": "H145 1.09, H146 1.09, C133 1.43, Ru112 2.16"}, "bader_charges_e": {"H101": 0.61, "Ru112": 0.7, "C135": -0.16, "sum over the atoms from the gas": 0.05}, "gap_eV": {"r²SCAN+rVV10": 2.99, "HSE06-D3(BJ)": 3.88}, "dipole_e_Å": 0.06}}, "vibrations": {"method": "r²SCAN+rVV10, harmonic, with imaginary wavenumbers written as negative", "moving_atoms": "C14H20Ru", "zero_point_energy_less_the_reactants_eV": 0.04, "wavenumbers_per_cm": [3226, 3222, 3211, 3201, 3169, 3157, 3123, 3105, 3104, 3095, 3083, 3077, 3073, 3073, 3072, 3042, 3009, 3008, 3007, 2979, 1529, 1513, 1505, 1494, 1492, 1491, 1485, 1477, 1471, 1469, 1461, 1423, 1407, 1400, 1393, 1392, 1383, 1375, 1371, 1336, 1304, 1296, 1247, 1220, 1206, 1094, 1079, 1072, 1069, 1056, 1047, 1036, 1036, 1029, 1006, 994, 992, 984, 945, 935, 930, 911, 891, 886, 877, 862, 859, 839, 819, 816, 790, 631, 619, 614, 604, 564, 538, 467, 454, 448, 431, 428, 408, 384, 364, 340, 310, 276, 255, 241, 228, 216, 200, 189, 159, 129, 111, 101, 71, 54, 40, 36, 31, 20, 17]}, "positions_Å": "O100 7.65 1.51 16.45; H101 7.04 1.66 17.20; Ru112 5.64 2.11 19.22; C113 5.16 4.09 20.10; C114 5.11 4.21 18.68; C115 3.99 4.72 17.82; C116 2.67 4.94 18.54; C117 6.42 3.90 18.19; C118 7.27 3.60 19.29; C119 6.49 3.72 20.48; H120 4.34 4.27 20.78; H121 4.32 5.68 17.38; H122 3.85 4.05 16.97; H123 2.31 4.02 19.01; H124 1.90 5.28 17.84; H125 2.76 5.70 19.33; H126 6.70 3.90 17.15; H127 8.31 3.31 19.22; H128 6.84 3.56 21.49; C129 6.78 0.31 19.56; C130 5.69 0.37 20.48; C131 5.94 0.40 21.96; C132 4.35 0.53 20.01; C133 3.95 0.84 18.68; C134 2.53 1.26 18.42; C135 4.90 0.86 17.62; H136 7.77 0.41 20.00; H137 6.77 -0.38 18.72; H138 5.19 0.98 22.49; H139 6.92 0.82 22.18; H140 5.93 -0.62 22.36; H141 3.59 0.66 20.78; H142 2.03 1.64 19.31; H143 1.97 0.40 18.06; H144 2.49 2.02 17.64; H145 5.53 -0.01 17.42; H146 4.56 1.37 16.72"}, "reactions": [{"sort": "exchange of its dmpd with the face's O–H", "equation": "O–H* + Ru(EtCp)(dmpd) → O–Ru(EtCp)* + Hdmpd", "reacting_bonds": {"where_the_path's_search_began": "at an OH bonded to two Al, with that group's own hydrogen", "bonds_to_form": ["H101–C129", "Ru112–O100"], "bonds_to_break": ["O100–H101"], "bonds_free_to_break_or_stay": ["Ru112–C129", "Ru112–C130", "Ru112–C132", "Ru112–C133", "Ru112–C135"]}, "outcome": "Two saddles were found on the path.", "doubts": ["Some of these results are doubtful; see the notes after them."], "values": [{"quantity": "barrier, from the bound molecule to the highest saddle", "eV": {"r²SCAN+rVV10": 1.27, "HSE06-D3(BJ)": 1.44, "optB88-vdW": 1.2, "rev-vdW-DF2": 1.26, "ωB97M-V": 1.36}, "agreement": "The slab's 5 methods with dispersion span 0.24 eV, or 19% of r²SCAN+rVV10's value."}, {"quantity": "energy of the highest saddle, from the reactants apart", "eV": {"r²SCAN+rVV10": 0.03, "HSE06-D3(BJ)": 0.07, "optB88-vdW": -0.23, "rev-vdW-DF2": 0.17, "ωB97M-V": 0.03}, "agreement": "The slab's 5 methods with dispersion disagree on the sign, and span 0.40 eV."}, {"quantity": "reaction energy with all the products on the surface, from the reactants apart", "eV": {"r²SCAN+rVV10": -0.35, "HSE06-D3(BJ)": -0.26, "optB88-vdW": -0.62, "rev-vdW-DF2": -0.22, "ωB97M-V": -0.33}, "agreement": "The slab's 5 methods with dispersion agree on the sign, and span 0.40 eV, or 114% of r²SCAN+rVV10's value."}, {"quantity": "reaction energy with the by-product in the gas, from the reactants apart", "eV": {"r²SCAN+rVV10": 0.73, "HSE06-D3(BJ)": 0.59, "optB88-vdW": 0.54, "rev-vdW-DF2": 0.86, "ωB97M-V": 0.51}, "agreement": "The slab's 5 methods with dispersion agree on the sign, and span 0.35 eV, or 48% of r²SCAN+rVV10's value."}, {"quantity": "desorption energy of the by-product, which includes the surface's relaxation afterwards, with no barrier searched for", "eV": {"r²SCAN+rVV10": 1.08, "HSE06-D3(BJ)": 0.85, "optB88-vdW": 1.16, "rev-vdW-DF2": 1.07, "ωB97M-V": 0.84}, "agreement": "The slab's 5 methods with dispersion agree on the sign, and span 0.32 eV, or 30% of r²SCAN+rVV10's value."}], "states": [{"state": "the path's start", "is": "a minimum", "energy_eV": -1.16, "lengths_Å": {"H101–C129": 2.5, "Ru112–O100": 3.45, "O100–H101": 0.98, "Ru112–C129": 2.18, "Ru112–C130": 2.17, "Ru112–C132": 2.18, "Ru112–C133": 2.15, "Ru112–C135": 2.18}, "bonded_neighbours_Å": {"O100": "H101 0.98, Al84 1.81, Al75 1.87", "H101": "O100 0.98", "Ru112": "10 C at 2.15 to 2.23", "C129": "H137 1.08, H136 1.09, C130 1.43, Ru112 2.18", "C130": "C132 1.43, C129 1.43, C131 1.50, Ru112 2.17", "C132": "H141 1.09, C130 1.43, C133 1.43, Ru112 2.18", "C133": "C135 1.43, C132 1.43, C134 1.51, Ru112 2.15", "C135": "H145 1.08, H146 1.09, C133 1.43, Ru112 2.18"}, "bader_charges_e": {"O100": -1.53, "H101": 0.61, "Ru112": 0.69, "C129": -0.14, "C130": -0.07, "C132": -0.12, "C133": -0.08, "C135": -0.15, "sum over the atoms from the gas": 0.05}, "gap_eV": {"r²SCAN+rVV10": 2.97, "HSE06-D3(BJ)": 3.82}, "dipole_e_Å": 0.05}, {"state": "saddle 1", "is": "a saddle", "energy_eV": -0.17, "lengths_Å": {"H101–C129": 1.29, "Ru112–O100": 3.22, "O100–H101": 1.63, "Ru112–C129": 2.27, "Ru112–C130": 2.15, "Ru112–C132": 2.19, "Ru112–C133": 2.18, "Ru112–C135": 2.18}, "angles_deg": {"O100–H101–C129": 141, "Ru112–C129–H101": 57, "H101–O100–Ru112": 27, "C129–Ru112–O100": 57, "C130–Ru112–O100": 96, "C132–Ru112–O100": 119, "C133–Ru112–O100": 110, "C135–Ru112–O100": 75}, "imaginary_wavenumber_per_cm": 131, "bonded_neighbours_Å": {"O100": "Al84 1.76, Al75 1.78", "H101": "C129 1.29, Ru112 1.91", "Ru112": "H101 1.91, 10 C at 2.15 to 2.27", "C129": "H136 1.09, H137 1.09, H101 1.29, C130 1.46, Ru112 2.27", "C130": "C132 1.42, C129 1.46, C131 1.50, Ru112 2.15", "C132": "H141 1.09, C130 1.42, C133 1.43, Ru112 2.19", "C133": "C135 1.42, C132 1.43, C134 1.51, Ru112 2.18", "C135": "H145 1.08, H146 1.09, C133 1.42, Ru112 2.18"}, "bader_charges_e": {"O100": -1.63, "H101": 0.24, "Ru112": 0.8, "C129": -0.15, "C130": -0.08, "C132": -0.1, "C133": -0.07, "C135": -0.13}, "gap_eV": {"r²SCAN+rVV10": 3.42, "HSE06-D3(BJ)": 4.54}, "dipole_e_Å": 0.71}, {"state": "intermediate 1", "is": "a minimum", "energy_eV": -0.18, "lengths_Å": {"H101–C129": 1.22, "Ru112–O100": 3.3, "O100–H101": 1.87, "Ru112–C129": 2.3, "Ru112–C130": 2.16, "Ru112–C132": 2.19, "Ru112–C133": 2.18, "Ru112–C135": 2.18}, "other_bonds_since_the_reactants": "H101–Ru112 formed"}, {"state": "saddle 2", "is": "a saddle", "energy_eV": 0.03, "lengths_Å": {"H101–C129": 1.11, "Ru112–O100": 2.89, "O100–H101": 2.05, "Ru112–C129": 2.72, "Ru112–C130": 2.21, "Ru112–C132": 2.18, "Ru112–C133": 2.2, "Ru112–C135": 2.19}, "angles_deg": {"O100–H101–C129": 174, "Ru112–C129–H101": 61, "H101–O100–Ru112": 55, "C129–Ru112–O100": 68, "C130–Ru112–O100": 101, "C132–Ru112–O100": 125, "C133–Ru112–O100": 112, "C135–Ru112–O100": 77}, "imaginary_wavenumber_per_cm": 77, "bonded_neighbours_Å": {"O100": "Al84 1.76, Al75 1.78", "H101": "C129 1.11", "Ru112": "9 C at 2.11 to 2.25", "C129": "H136 1.09, H137 1.09, H101 1.11, C130 1.50", "C130": "C132 1.41, C129 1.50, C131 1.50, Ru112 2.21", "C132": "H141 1.09, C130 1.41, C133 1.43, Ru112 2.18", "C133": "C135 1.41, C132 1.43, C134 1.50, Ru112 2.20", "C135": "H145 1.08, H146 1.09, C133 1.41, Ru112 2.19"}, "bader_charges_e": {"O100": -1.65, "H101": 0.1, "Ru112": 0.84, "C129": -0.03, "C130": -0.08, "C132": -0.1, "C133": -0.07, "C135": -0.16}, "gap_eV": {"r²SCAN+rVV10": 2.2, "HSE06-D3(BJ)": 3.3}, "dipole_e_Å": 0.72}, {"state": "the path's end", "is": "a minimum", "energy_eV": -0.35, "lengths_Å": {"H101–C129": 1.09, "Ru112–O100": 2.24, "O100–H101": 2.4, "Ru112–C129": 3.19, "Ru112–C130": 2.32, "Ru112–C132": 2.17, "Ru112–C133": 2.19, "Ru112–C135": 2.2}, "bonded_neighbours_Å": {"O100": "Al84 1.79, Al75 1.83, Ru112 2.24", "H101": "C129 1.09", "Ru112": "9 C at 2.15 to 2.32, O100 2.24", "C129": "H101 1.09, H137 1.09, H136 1.10, C130 1.50", "C130": "C132 1.41, C129 1.50, C131 1.51, Ru112 2.32", "C132": "H141 1.09, C130 1.41, C133 1.43, Ru112 2.17", "C133": "C135 1.41, C132 1.43, C134 1.50, Ru112 2.19", "C135": "H145 1.08, H146 1.09, C133 1.41, Ru112 2.20"}, "bader_charges_e": {"O100": -1.56, "H101": 0.06, "Ru112": 0.9, "C129": 0.03, "C130": -0.06, "C132": -0.1, "C133": -0.07, "C135": -0.15}, "gap_eV": {"r²SCAN+rVV10": 2.74, "HSE06-D3(BJ)": 3.84}, "dipole_e_Å": 0.45}, {"state": "the surface after the step", "is": "a minimum", "lengths_Å": {"Ru112–O100": 2.06}, "bonded_neighbours_Å": {"O100": "Al84 1.78, Al75 1.81, Ru112 2.06", "Ru112": "O100 2.06, O86 2.28, C119 2.08, C113 2.09, C114 2.10, C118 2.11, C117 2.14"}, "bader_charges_e": {"O100": -1.58, "Ru112": 0.81}, "gap_eV": {"r²SCAN+rVV10": 2.23, "HSE06-D3(BJ)": 3.56}, "band_edges_from_the_vacuum_eV": {"r²SCAN+rVV10": {"highest_filled": -4.63, "lowest_empty": -2.4}, "HSE06-D3(BJ)": {"highest_filled": -5.43, "lowest_empty": -1.87}}, "dipole_e_Å": -0.17, "other_bonds_since_the_reactants": "O86–Ru112 formed"}, {"state": "the leaving gas", "is": "a molecule of C₇H₁₂", "lengths_Å": {"H101–C129": 1.09}, "bonded_neighbours_Å": {"H101": "C129 1.09", "C129": "H137 1.09, H101 1.09, H136 1.09, C130 1.50", "C130": "C132 1.34, C131 1.50, C129 1.50", "C132": "H141 1.09, C130 1.34, C133 1.46", "C133": "C135 1.34, C132 1.46, C134 1.50", "C135": "H145 1.08, H146 1.08, C133 1.34"}, "bader_charges_e": {"H101": -0.01, "C129": 0.04, "C130": -0.01, "C132": -0.04, "C133": -0.01, "C135": -0.05}, "homo_lumo_gap_eV": {"r²SCAN+rVV10": 4.32, "HSE06-D3(BJ)": 5.13}}], "vibrations_at_its_top": {"method": "r²SCAN+rVV10, harmonic, with imaginary wavenumbers written as negative", "moving_atoms": "C14H23O3Ru", "zero_point_energy_less_the_reactants_eV": 0.05, "wavenumbers_per_cm": [3855, 3832, 3214, 3210, 3189, 3179, 3164, 3115, 3111, 3109, 3108, 3104, 3101, 3094, 3086, 3064, 3041, 3036, 3024, 3020, 2991, 2985, 2792, 1534, 1520, 1504, 1497, 1489, 1485, 1481, 1476, 1472, 1468, 1468, 1445, 1426, 1418, 1409, 1400, 1394, 1392, 1386, 1375, 1365, 1329, 1290, 1285, 1265, 1218, 1187, 1116, 1086, 1079, 1073, 1069, 1057, 1046, 1027, 1016, 1009, 1005, 990, 985, 984, 942, 929, 919, 909, 881, 879, 868, 836, 832, 800, 788, 778, 771, 643, 617, 609, 604, 598, 593, 577, 568, 546, 484, 470, 452, 425, 422, 414, 408, 385, 362, 345, 328, 310, 307, 286, 274, 253, 239, 232, 222, 221, 196, 192, 185, 172, 157, 151, 149, 125, 101, 91, 87, 63, 48, 39, 32, 17, -85]}, "positions_Å": {"saddle 2": "Al75 8.97 2.49 16.02; Al84 8.05 0.08 15.75; O100 7.57 1.56 16.58; H101 5.61 1.99 17.01; Ru112 6.57 2.32 19.18; C113 7.99 0.58 19.40; C114 6.84 0.40 20.25; C115 5.93 -0.78 20.25; C116 5.73 -1.39 18.86; C117 6.80 1.53 21.13; C118 7.91 2.39 20.80; C119 8.66 1.78 19.74; H120 8.24 -0.06 18.57; H121 6.34 -1.54 20.93; H122 4.96 -0.48 20.67; H123 6.66 -1.79 18.46; H124 5.36 -0.64 18.16; H125 5.00 -2.20 18.89; H126 6.08 1.70 21.91; H127 8.16 3.32 21.30; H128 9.50 2.19 19.19; C129 4.59 2.30 17.31; C130 4.40 2.46 18.79; C131 3.33 1.60 19.40; C132 4.83 3.59 19.52; C133 5.96 4.43 19.25; C134 6.35 5.42 20.31; C135 6.80 4.23 18.14; H136 3.92 1.52 16.94; H137 4.39 3.22 16.76; H138 3.46 0.56 19.10; H139 2.35 1.91 19.02; H140 3.32 1.66 20.49; H141 4.41 3.70 20.52; H142 5.82 6.36 20.13; H143 7.42 5.63 20.28; H144 6.08 5.08 21.31; H145 6.43 3.92 17.17; H146 7.74 4.77 18.12", "the surface after the step": "Al75 8.93 2.49 15.94; Al84 8.04 0.03 15.66; O86 5.11 1.93 14.57; O100 7.38 1.59 16.22; Ru112 5.50 2.21 16.80; C113 5.61 2.30 18.89; C114 4.47 1.52 18.49; C115 4.19 0.10 18.86; C116 5.41 -0.81 18.86; C117 3.59 2.38 17.73; C118 4.20 3.66 17.62; C119 5.46 3.61 18.33; H120 6.46 1.95 19.45; H121 3.73 0.11 19.86; H122 3.43 -0.31 18.19; H123 6.18 -0.46 19.56; H124 5.86 -0.86 17.87; H125 5.13 -1.82 19.16; H126 2.64 2.09 17.30; H127 3.82 4.49 17.06; H128 6.17 4.42 18.41"}, "notes_on_the_results": {"doubts": ["In saddle 2 the molecule comes within 2.6 Å of its periodic image, so the values are those of a crowded layer."]}}, {"sort": "exchange of its EtCp with the face's O–H", "equation": "O–H* + Ru(EtCp)(dmpd) → O–Ru(dmpd)* + EtCpH", "reacting_bonds": {"where_the_path's_search_began": "at an OH bonded to one Al, with that group's own hydrogen, from a start that also touches an OH bonded to two Al", "bonds_to_form": ["H110–C113", "Ru112–O109"], "bonds_to_break": ["O109–H110"], "pairs_that_the_search_drew_together": ["Ru112–O85"], "bonds_free_to_break_or_stay": ["Ru112–C113", "Ru112–C114", "Ru112–C117", "Ru112–C118", "Ru112–C119"]}, "outcome": "Two saddles were found on the path.", "doubts": ["Some of these results are doubtful; see the notes after them."], "values": [{"quantity": "barrier, from the bound molecule to the highest saddle", "eV": {"r²SCAN+rVV10": 1.74, "HSE06-D3(BJ)": 2.01, "optB88-vdW": 1.62, "rev-vdW-DF2": 1.7, "ωB97M-V": 2.28}, "agreement": "The slab's 5 methods with dispersion span 0.66 eV, or 38% of r²SCAN+rVV10's value."}, {"quantity": "energy of the highest saddle, from the reactants apart", "eV": {"r²SCAN+rVV10": 0.49, "HSE06-D3(BJ)": 0.64, "optB88-vdW": 0.19, "rev-vdW-DF2": 0.61, "ωB97M-V": 0.94}, "agreement": "The slab's 5 methods with dispersion agree on the sign, and span 0.75 eV, or 153% of r²SCAN+rVV10's value."}, {"quantity": "reaction energy with all the products on the surface, from the reactants apart", "eV": {"r²SCAN+rVV10": 0.23, "HSE06-D3(BJ)": 0.39, "optB88-vdW": -0.13, "rev-vdW-DF2": 0.34, "ωB97M-V": 0.59}, "agreement": "The slab's 5 methods with dispersion disagree on the sign, and span 0.72 eV, or 313% of r²SCAN+rVV10's value."}, {"quantity": "reaction energy with the by-product in the gas, from the reactants apart", "eV": {"r²SCAN+rVV10": 1.53, "HSE06-D3(BJ)": 1.56, "optB88-vdW": 1.23, "rev-vdW-DF2": 1.48, "ωB97M-V": 1.78}, "agreement": "The slab's 5 methods with dispersion agree on the sign, and span 0.55 eV, or 36% of r²SCAN+rVV10's value."}, {"quantity": "desorption energy of the by-product, which includes the surface's relaxation afterwards, with no barrier searched for", "eV": {"r²SCAN+rVV10": 1.31, "HSE06-D3(BJ)": 1.17, "optB88-vdW": 1.36, "rev-vdW-DF2": 1.14, "ωB97M-V": 1.19}, "agreement": "The slab's 5 methods with dispersion agree on the sign, and span 0.22 eV, or 17% of r²SCAN+rVV10's value."}], "states": [{"state": "saddle 2", "is": "a saddle", "energy_eV": 0.49, "lengths_Å": {"H110–C113": 1.26, "Ru112–O109": 1.97, "O109–H110": 1.36, "Ru112–O85": 3.4, "Ru112–C113": 3.07, "Ru112–C114": 3.33, "Ru112–C117": 2.86, "Ru112–C118": 2.27, "Ru112–C119": 2.41}, "angles_deg": {"O109–H110–C113": 150, "Ru112–C113–H110": 55, "H110–O109–Ru112": 99, "C113–Ru112–O109": 55, "C114–Ru112–O109": 63, "C117–Ru112–O109": 86, "C118–Ru112–O109": 103, "C119–Ru112–O109": 80}, "imaginary_wavenumber_per_cm": 850, "bonded_neighbours_Å": {"O85": "H111 0.98, Al83 1.88, Al73 1.95", "O109": "Al73 1.77, Ru112 1.97", "H110": "C113 1.26", "Ru112": "O109 1.97, C135 2.08, C130 2.13, C129 2.13, C133 2.14, C132 2.20, C118 2.27, C119 2.41", "C113": "H120 1.09, H110 1.26, C114 1.45, C119 1.47", "C114": "C117 1.38, C113 1.45, C115 1.49", "C117": "H126 1.08, C114 1.38, C118 1.44", "C118": "H127 1.08, C119 1.41, C117 1.44, Ru112 2.27", "C119": "H128 1.08, C118 1.41, C113 1.47, Ru112 2.41"}, "bader_charges_e": {"O85": -1.51, "O109": -1.32, "H110": 0.36, "Ru112": 0.94, "C113": -0.16, "C114": -0.03, "C117": -0.1, "C118": -0.12, "C119": -0.13}, "gap_eV": {"r²SCAN+rVV10": 2.44, "HSE06-D3(BJ)": 3.39}, "dipole_e_Å": -0.11}, {"state": "the path's end", "is": "a minimum", "energy_eV": 0.23, "lengths_Å": {"H110–C113": 1.09, "Ru112–O109": 1.92, "O109–H110": 2.3, "Ru112–O85": 3.34, "Ru112–C113": 3.13, "Ru112–C114": 3.35, "Ru112–C117": 2.93, "Ru112–C118": 2.23, "Ru112–C119": 2.27}, "bonded_neighbours_Å": {"O85": "H111 0.98, Al83 1.88, Al73 1.96", "O109": "Al73 1.76, Ru112 1.92", "H110": "C113 1.09", "Ru112": "O109 1.92, C135 2.08, C130 2.14, C129 2.14, C133 2.19, C132 2.23, C118 2.23, C119 2.27", "C113": "H110 1.09, H120 1.10, C114 1.50, C119 1.50", "C114": "C117 1.35, C115 1.48, C113 1.50", "C117": "H126 1.08, C114 1.35, C118 1.46", "C118": "H127 1.08, C119 1.41, C117 1.46, Ru112 2.23", "C119": "H128 1.08, C118 1.41, C113 1.50, Ru112 2.27"}, "bader_charges_e": {"O85": -1.5, "O109": -1.33, "H110": 0.05, "Ru112": 0.98, "C113": 0.04, "C114": -0.01, "C117": -0.07, "C118": -0.11, "C119": -0.12}, "gap_eV": {"r²SCAN+rVV10": 1.89, "HSE06-D3(BJ)": 3.02}, "dipole_e_Å": 0.04}, {"state": "the surface after the step", "is": "a minimum", "lengths_Å": {"Ru112–O109": 1.86, "Ru112–O85": 3.18}, "bonded_neighbours_Å": {"O85": "H111 0.99, Al83 1.88, Al73 1.94", "O109": "Al73 1.80, Ru112 1.86", "Ru112": "O109 1.86, C135 2.07, C129 2.08, C130 2.14, C133 2.15, C132 2.22"}, "bader_charges_e": {"O85": -1.51, "O109": -1.29, "Ru112": 0.81}, "gap_eV": {"r²SCAN+rVV10": 2.3, "HSE06-D3(BJ)": 3.38}, "band_edges_from_the_vacuum_eV": {"r²SCAN+rVV10": {"highest_filled": -4.14, "lowest_empty": -1.84}, "HSE06-D3(BJ)": {"highest_filled": -4.87, "lowest_empty": -1.49}}, "dipole_e_Å": -0.02}], "notes_on_the_results": {"doubts": ["In saddle 2 the molecule comes within 2.4 Å of its periodic image, so the values are those of a crowded layer."]}}], "other_sorts_that_were_searched": [{"sort": "scission of its Ru–dmpd bond", "equation": "Ru(EtCp)(dmpd) → Ru(EtCp)* + dmpd*", "outcome": "The potential ranked it behind those above, so DFT didn't follow it."}], "rates": {"about": "Rates are by transition-state theory, from each named method's energies on r²SCAN+rVV10's structures, with a value for each temperature. The spread is the range of the methods' logarithms. rev-vdW-DF2 and optB88-vdW are close kin, so their agreement shows little. Gases are ideal, with their translation, rigid rotation, symmetry number and spin. Calculated vibrations are r²SCAN+rVV10's harmonic ones, of the whole molecule and of the surface's light atoms that it engages. A small imaginary one counts as real, and any under 50 cm⁻¹ is raised to that. Every site is taken to cover 0.2 nm², to match the calculated one, to ignore its neighbours and to trap each molecule that strikes it while it's empty. Desorption follows from that by detailed balance. “At once” marks a constant over kT/h, about 10¹³ s⁻¹, where this theory fails and no spread is given. A reaction's rate is how fast an unreacted site is converted for good, if that were its only reaction. A product can fall back until its by-product leaves, or until a further step uses it up, which is assumed to take a second. Only the time that a site spends unreacted is counted, so a rate can exceed that step's. The rate includes the wait for a molecule, so it can't exceed the collisions, and methods that all reach that limit may still differ on the barrier. Tunnelling, other conformers and a weakly bound molecule's free gliding are left out, so the spread isn't the whole error. These are single steps on an ideal face, and not rates of growth.", "celsius": [150, 250, 350, 450], "gas_pressure_Pa": 10, "log10_collisions_with_a_site_per_second": [4.2, 4.1, 4.1, 4.1], "the_whole_molecule": {"vibrations": "calculated", "entropy_of_adsorption_J_per_mol_K_at_250_C_and_1_bar": -198, "desorption": {"log10_prefactor_per_second_at_250_C": 18.2, "arrhenius_activation_energy_eV_at_250_C": {"r²SCAN+rVV10": 1.12, "rev-vdW-DF2": 0.97, "optB88-vdW": 1.31, "HSE06-D3(BJ)": 1.25, "ωB97M-V": 1.22}, "log10_rate_constant_per_second": {"r²SCAN+rVV10": [4.8, 7.4, 9.1, 10.4], "rev-vdW-DF2": [6.6, 8.9, 10.4, 11.4], "optB88-vdW": [2.6, 5.6, 7.6, 9.1], "HSE06-D3(BJ)": [3.4, 6.2, 8.1, 9.5], "ωB97M-V": [3.7, 6.5, 8.4, 9.7], "spread": [4.0, 3.3, 2.8, 2.3]}}, "log10_share_of_sites_taken_if_it_did_not_react": {"r²SCAN+rVV10": [-0.7, -3.3, -5.0, -6.3], "rev-vdW-DF2": [-2.5, -4.7, -6.3, -7.3], "optB88-vdW": [0.0, -1.5, -3.6, -5.0], "HSE06-D3(BJ)": [-0.1, -2.1, -4.1, -5.4], "ωB97M-V": [-0.1, -2.4, -4.3, -5.6], "spread": [2.5, 3.2, 2.7, 2.3]}}, "reactions": [{"equation": "O–H* + Ru(EtCp)(dmpd) → O–Ru(EtCp)* + Hdmpd", "vibrations": "calculated", "over_its_transition_state_from_the_bound_molecule": {"log10_prefactor_per_second_at_250_C": 11.7, "arrhenius_activation_energy_eV_at_250_C": {"r²SCAN+rVV10": 1.26, "rev-vdW-DF2": 1.25, "optB88-vdW": 1.18, "HSE06-D3(BJ)": 1.42, "ωB97M-V": 1.35}, "log10_rate_constant_per_second": {"r²SCAN+rVV10": [-3.3, -0.5, 1.5, 2.9], "rev-vdW-DF2": [-3.2, -0.3, 1.6, 3.0], "optB88-vdW": [-2.5, 0.3, 2.1, 3.4], "HSE06-D3(BJ)": [-5.3, -2.1, 0.1, 1.7], "ωB97M-V": [-4.4, -1.3, 0.7, 2.2], "spread": [2.8, 2.4, 2.0, 1.7]}}, "log10_reverse_rate_constant_per_second": {"r²SCAN+rVV10": [8.4, 9.2, 9.8, 10.1], "rev-vdW-DF2": [8.3, 9.2, 9.7, 10.1], "optB88-vdW": [8.3, 9.1, 9.6, 10.0], "HSE06-D3(BJ)": [9.0, 9.7, 10.1, 10.5], "ωB97M-V": [8.7, 9.4, 9.9, 10.3], "spread": [0.7, 0.6, 0.5, 0.5]}, "desorption_of_its_by_product": {"log10_prefactor_per_second_at_250_C": 20.3, "arrhenius_activation_energy_eV_at_250_C": {"r²SCAN+rVV10": 0.95, "rev-vdW-DF2": 0.94, "optB88-vdW": 1.03}, "log10_rate_constant_per_second": {"r²SCAN+rVV10": [8.9, 11.1, 12.6, "at once"], "rev-vdW-DF2": [9.0, 11.2, 12.6, "at once"], "optB88-vdW": [8.0, 10.4, 11.9, 13.1], "HSE06-D3(BJ)": [11.7, "at once", "at once", "at once"], "ωB97M-V": [11.8, "at once", "at once", "at once"], "spread": [3.8, null, null, null]}}, "log10_chance_that_a_colliding_molecule_reacts_before_it_leaves": {"r²SCAN+rVV10": [-8.3, -7.9, -7.7, -7.5], "rev-vdW-DF2": [-9.9, -9.2, -8.8, -8.4], "optB88-vdW": [-5.5, -5.4, -5.6, -5.7], "HSE06-D3(BJ)": [-8.7, -8.3, -8.0, -7.8], "ωB97M-V": [-8.1, -7.8, -7.6, -7.5], "spread": [4.4, 3.8, 3.2, 2.7]}, "log10_rate_per_site_per_second_if_it_were_the_only_reaction": {"r²SCAN+rVV10": [-4.2, -3.7, -3.6, -3.4], "rev-vdW-DF2": [-5.7, -5.1, -4.7, -4.4], "optB88-vdW": [-2.9, -1.3, -1.5, -1.6], "HSE06-D3(BJ)": [-5.4, -4.2, -3.9, -3.7], "ωB97M-V": [-4.5, -3.7, -3.5, -3.4], "spread": [2.8, 3.8, 3.2, 2.8]}}, {"equation": "O–H* + Ru(EtCp)(dmpd) → O–Ru(dmpd)* + EtCpH", "vibrations": "calculated", "over_its_transition_state_from_the_bound_molecule": {"log10_prefactor_per_second_at_250_C": 12.5, "log10_rate_constant_per_second": {"r²SCAN+rVV10": [-6.5, -2.9, -0.4, 1.4], "rev-vdW-DF2": [-6.1, -2.5, -0.1, 1.6], "optB88-vdW": [-5.1, -1.7, 0.6, 2.2], "HSE06-D3(BJ)": [-9.7, -5.4, -2.6, -0.5], "ωB97M-V": [-12.9, -8.1, -4.8, -2.4], "spread": [7.8, 6.4, 5.4, 4.6]}}, "log10_rate_per_site_per_second_if_it_were_the_only_reaction": {"r²SCAN+rVV10": [-13.8, -10.3, -8.0, -6.4], "rev-vdW-DF2": [-13.1, -9.8, -7.6, -6.2], "optB88-vdW": [-11.6, -7.4, -5.5, -4.2], "HSE06-D3(BJ)": [-14.9, -10.6, -8.2, -6.6], "ωB97M-V": [-17.2, -12.6, -10.0, -8.3], "spread": [5.6, 5.2, 4.5, 4.1]}}]}, "run_times": ["placing of the adsorbate's starts, by geometry alone: 7 s on 4 vCPUs (Intel Xeon).", "relaxations with a learned potential, and not DFT, 2 runs (146 atoms): 2 to 49 s each on one shared H100.", "anneals by molecular dynamics, and relaxations with a learned potential, and not DFT, 3 runs (127 to 146 atoms): 23 to 49 s each on one shared H100.", "search for poses with the learned potential PET-MAD-S 1.6.0 and D3 (146 atoms): 2,286 s on 16 vCPUs (AMD EPYC).", "r²SCAN+rVV10 relaxation, with the learned potential PET-MAD choosing the steps, 15 runs (111 to 146 atoms): 35 to 224 s each on 16 vCPUs (AMD EPYC, Intel Xeon).", "r²SCAN+rVV10 single point, with a search for lower electronic states, 19 runs (111 to 146 atoms): 40 to 385 s each on 16 vCPUs (AMD EPYC, Intel Xeon).", "r²SCAN+rVV10 relaxation of a molecule in the DFT code, with the learned potential PET-MAD choosing the steps (35 atoms): 44 s on 16 vCPUs (AMD EPYC).", "r²SCAN+rVV10 single point of a molecule in the DFT code, with a search for lower electronic states (35 atoms): 50 s on 16 vCPUs (AMD EPYC).", "search for the step's paths with the learned potential PET-MAD and D3(BJ), 3 runs (146 atoms): 7,140 to 12,841 s each on 32 vCPUs (AMD EPYC, Intel Xeon).", "first guesses at the step's saddles with the learned potential PET-MAD and D3(BJ), 3 runs (146 atoms): 542 to 664 s each on 16 vCPUs (Intel Xeon).", "searches for saddles and their ends with a learned potential, and not DFT, 9 runs (146 atoms): 17 to 707 s each on one shared H100.", "turning groups about their bonds, with no energies, 3 runs: 2 to 3 s each on 4 vCPUs (AMD EPYC).", "checks of the proposed structures with the learned potential PET-MAD and D3(BJ), 3 runs (146 atoms): 289 to 2,069 s each on 8 vCPUs (AMD EPYC, Intel Xeon).", "r²SCAN+rVV10 search for saddles and their ends in the DFT code, with the learned potential PET-MAD choosing the steps, 2 runs (146 atoms): 945 to 2,187 s each on 32 vCPUs (AMD EPYC, Intel Xeon).", "r²SCAN+rVV10 relaxation of a molecule in the DFT code, with the learned potential PET-MAD choosing the steps, 2 runs (17 to 19 atoms): 74 to 85 s each on 8 vCPUs (Intel Xeon).", "r²SCAN+rVV10 single point of a molecule in the DFT code, with a search for lower electronic states, 2 runs (17 to 19 atoms): 47 to 192 s each on 8 vCPUs (AMD EPYC, Intel Xeon).", "rev-vdW-DF2 single point of a molecule in the DFT code, with a search for lower electronic states (35 atoms): 26 s on 16 vCPUs (AMD EPYC).", "optB88-vdW single point of a molecule in the DFT code, with a search for lower electronic states (35 atoms): 31 s on 16 vCPUs (AMD EPYC).", "HSE06-D3(BJ) single point of a molecule in the DFT code, with a search for lower electronic states (35 atoms): 14 s on one H100.", "ωB97M-V single point of a molecule in the DFT code, with a search for lower electronic states (35 atoms): 19 s on one H200.", "rev-vdW-DF2 single point of a molecule in the DFT code, with a search for lower electronic states, 2 runs (17 to 19 atoms): 38 to 61 s each on 8 vCPUs (AMD EPYC, Intel Xeon).", "optB88-vdW single point of a molecule in the DFT code, with a search for lower electronic states, 2 runs (17 to 19 atoms): 32 to 61 s each on 8 vCPUs (AMD EPYC, Intel Xeon).", "HSE06-D3(BJ) single point of a molecule in the DFT code, with a search for lower electronic states, 2 runs (17 to 19 atoms): 50 to 96 s each on 8 vCPUs (AMD EPYC, Intel Xeon).", "ωB97M-V single point of a molecule in the DFT code, with a search for lower electronic states, 2 runs (17 to 19 atoms): 124 to 276 s each on 8 vCPUs (AMD EPYC, Intel Xeon).", "rev-vdW-DF2 single point, with a search for lower electronic states, 2 runs (111 to 146 atoms): 29 to 141 s each on 16 vCPUs (AMD EPYC, Intel Xeon).", "optB88-vdW single point, with a search for lower electronic states, 2 runs (111 to 146 atoms): 49 to 159 s each on 16 vCPUs (Intel Xeon).", "HSE06-D3(BJ) single point, with a search for lower electronic states (111 atoms): 15 s on one H200.", "ωB97M-V single point, with a search for lower electronic states (111 atoms): 27 s on one H200.", "rev-vdW-DF2 single points on 5 structures in the DFT code, with a search for lower electronic states, 2 runs (146 atoms): 313 to 520 s each on 16 vCPUs (AMD EPYC, Intel Xeon).", "optB88-vdW single points on 5 structures in the DFT code, with a search for lower electronic states, 2 runs (146 atoms): 269 to 623 s each on 16 vCPUs (Intel Xeon).", "HSE06-D3(BJ) single points on 5 structures in the DFT code, with a search for lower electronic states, 2 runs (146 atoms): 852 to 1,104 s each on 16 vCPUs (AMD EPYC).", "ωB97M-V single points on 5 structures in the DFT code, with a search for lower electronic states, 2 runs (146 atoms): 3,749 to 12,654 s each on 16 vCPUs (AMD EPYC, Intel Xeon).", "r²SCAN+rVV10 search for saddles and their ends in the DFT code, with the learned potential PET-MAD choosing the steps, 2 runs (146 atoms): 1,510 to 3,040 s each on 16 vCPUs (Intel Xeon).", "r²SCAN+rVV10 force constants by finite differences in the DFT code, 38 runs (35 to 146 atoms): 99 to 2,073 s each on 16 vCPUs (AMD EPYC, Intel Xeon).", "HSE06-D3(BJ) single point, with a search for lower electronic states (146 atoms): 389 s on 16 vCPUs (Intel Xeon).", "ωB97M-V single point, with a search for lower electronic states (146 atoms): 545 s on 16 vCPUs (AMD EPYC).", "r²SCAN+rVV10 force constants by finite differences in the DFT code, 2 runs (17 to 19 atoms): 675 to 821 s each on 8 vCPUs (AMD EPYC)."]}